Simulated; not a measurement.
{"formula": "Tb2O2S", "space_group": "P-3m1", "property": "electric field gradients and quadrupole couplings", "method": {"name": "r²SCAN", "program": "our DFT code", "known_error": "In our tests on 74 crystals, 83 quadrupole couplings of various elements lay typically 10% from the measured ones, and within 25% four times in five, though small ones can be far off."}, "notes": ["The gradients are for atoms at rest. Vzz is the tensor's principal value of largest size. A coupling is the size of eQVzz/h, for the isotope's tabulated quadrupole moment Q (Stone, IAEA, INDC(NDS)-0833, 2021).", "Any hyperfine field from the 4f moments of Tb is left out.", "The remaining notes are on the crystal's structure and ground state.", "Tb is calculated as trivalent, with its 4f electrons held in the core, so their moment and levels are left out. Its PAW file is pslibrary's, regenerated with an added f projector that was set by agreement with VASP.", "Tb's filled 4f level can really lie above the anions' bands, and narrow the gap greatly.", "The gap in r²SCAN is usually too narrow, unless a real 4f level lies inside it."], "values": {"sites": {"Tb": {"Vzz_1e21_V_per_m2": null}, "O": {"Vzz_1e21_V_per_m2": -1.54, "asymmetry": 0.0, "Vzz_axis": "along c (towards a neighbouring Tb)", "isotope": "17O", "quadrupole_coupling_size_MHz": 0.956, "highest_NQR_line_MHz": 0.287}, "S": {"Vzz_1e21_V_per_m2": 1.54, "asymmetry": 0.0, "isotope": "33S", "quadrupole_coupling_size_MHz": 2.59, "highest_NQR_line_MHz": 1.3}}}, "structure": {"cell": {"a": 3.812, "c": 6.618}, "sites": [["Tb", "2d", "1/3", "2/3", 0.2827], ["O", "2d", "1/3", "2/3", 0.6289], ["S", "1a", 0, 0, 0]], "relaxed_in": "r²SCAN", "starting_structure": "a calculated one from the Materials Project"}, "ground_state": {"method": "r²SCAN", "program": "our DFT code", "energy_above_hull_meV_per_atom": 0, "magnetic_order_without_4f_moments": "none"}, "notes_on_the_results": {"notes": ["In 10²¹ V/m², Vzz comes out as +1.95 (asymmetry 0.00) at Tb. That isn't given as a value, since the 4f electrons are frozen as a round shell, which leaves out their own gradient.", "By Löwdin's projections, O's p orbital along the axis of Vzz holds 1.68 electrons, and the two across it 1.65 each on average. These counts move charge from anions to cations, so they compare only between sites with like neighbours, and to about 0.03 electron. In our tests an imbalance of under 0.2 electron followed the gradient poorly."]}, "run_times": {"this_property": ["Our DFT code, r²SCAN single point with electric field gradients (5 atoms, 576 k-points): 5 s on 4 vCPUs (AMD EPYC).", "Our DFT code, r²SCAN single point (5 atoms, 576 k-points): 5 s on 4 vCPUs (AMD EPYC).", "Together these used 40 vCPU-seconds."]}}